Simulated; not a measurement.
{"formula": "Ag2F3", "space_group": "C2/c", "property": "relaxed structure and formation energy", "method": {"name": "r²SCAN", "program": "dft", "known_error": "On oxides and halides in our tests, it missed measured formation enthalpies by 0.07 eV per atom and volumes by 1% on average. Its competing phases and elements may have used any of our builds. Put on one zero, their energies agreed within 0.13 meV per atom in nine of ten, but about one magnetic run in fifty ended in another state."}, "notes": ["A learned potential took the relaxation's first steps, and DFT finished it. No distortion of lower symmetry was looked for, except any that an order of spins or orbitals brings, so the crystal may be unstable against one.", "The hull is built from a list of measured and predicted phases of these elements, in the same method. Most of those were relaxed by a learned potential and then loosely by DFT, which in a few left the potential's cell as it was.", "In our tests the cohesive energies of 22 transition metals missed by 0.4 eV per atom on average, and a compound carries its elements' errors in proportion.", "A label such as Ag1 counts that element's sites, in the structure's order.", "The formation energy is relative to fcc Ag and F₂ molecules.", "Its gap is called direct or indirect in the zone of the magnetic cell, which is twice as large as the crystal's primitive cell and folds its bands.", "r²SCAN can choose the wrong magnetic order, or give one to a crystal that really has none."], "caution": "Some of these results are doubtful; see the notes after them.", "values": {"formation_energy_eV_per_atom": -1.249, "energy_above_hull_meV_per_atom": 18, "cohesive_energy_eV_per_atom": 2.92, "band_gap_eV": 0.6, "gap_is_direct": false, "least_direct_gap_eV": 0.72, "density_g_per_cm3": 6.2, "volume_Å3_per_atom": 14.61, "magnetic_order": "antiferromagnetic", "kind_of_order_is_decided_in_this_method": false, "net_moment_μB_per_formula_unit": 0.0, "dimensions_of_bonding": 3, "is_polar": false, "nearest_neighbours_Å": {"Ag–F": 2.09}, "neighbours": {"Ag1": "6 F (2 at 2.09, 2 at 2.13 and 2 at 2.46 Å) [AgF₆ octahedron, uneven bonds, angles 79 to 101°]", "Ag2": "5 F (2 at 2.30, 1 at 2.41 and 2 at 2.70 Å) [2 more F at 2.95 Å]", "F1": "3 Ag (2 at 2.13 and 1 at 2.41 Å, the nearest two 140° apart)", "F2": "4 Ag at 2.09 to 2.70 Å"}, "shortest_distances_of_other_pairs_Å": {"Ag–Ag": 3.38}, "lowest_mixture_of_other_formulas": [{"formula": "Ag3F4", "space_group": "I-42d", "share_of_atoms": 0.7, "formation_energy_eV_per_atom": -1.241, "structure_is_by_analogy": true}, {"formula": "AgF2", "space_group": "Pbca", "share_of_atoms": 0.3, "formation_energy_eV_per_atom": -1.328, "structure_is_from": "the Materials Project"}], "energy_above_that_mixture_meV_per_atom": 18}, "structure": {"cell": {"a": 9.516, "b": 6.348, "c": 5.75, "beta": 122.71}, "sites": [["Ag", "4c", 0.25, 0.25, 0], ["Ag", "4e", 0, 0.2432, 0.25], ["F", "4e", 0, 0.864, 0.25], ["F", "8f", 0.2056, 0.4061, 0.6472]], "relaxed_in": "r²SCAN", "before_relaxation": {"source": "a calculated one from the Open Quantum Materials Database", "space_group": "R-3c", "cell": {"a": 5.905, "c": 13.62}, "sites": [["Ag", "6a", 0, 0, 0.25], ["Ag", "6b", 0, 0, 0], ["F", "18e", 0.3844, 0, 0.25]]}}, "notes_on_the_results": {"notes": ["The crystal's relaxation began in space group R-3c with 10 atoms in the primitive cell, and didn't keep that symmetry.", "Through its 6 F, Ag1 shares edges with 2 Ag, and corners with 12 Ag (Ag–F–Ag 89 to 141°). Through its 5 F, Ag2 shares edges with 4 Ag, and corners with 6 Ag (Ag–F–Ag 89 to 112°).", "Another structure of this formula, one from the Materials Project in space group R-3c, lies 36 meV per atom above the crystal.", "The magnetic order is undecided, since the states that were compared may fill their orbitals differently.", "Against the structure on which the magnetic orders were first compared, the lowest one's relaxation strains the crystal by up to 4.6% and shifts atoms by up to 0.24 Å.", "Without a U, the gap in r²SCAN of a compound with moments on an open d shell can be several times too narrow."]}, "run_times": {"relaxation_and_ground_state": ["The learned potential PET-MAD, first guess at the structure, which DFT may not use (10 atoms): 17 s on 4 vCPUs (AMD EPYC).", "r²SCAN single point, 6 runs (10 atoms): from 6 s (6×6×6 k-mesh, light settings) to 28 s (6×6×6 k-mesh, spin-polarised, light settings) on 4 vCPUs (AMD EPYC), summing to 88 s.", "r²SCAN single point, 13 runs (spin-polarised): from 10 s (20 atoms, 108 k-points, light settings) to 43 s (20 atoms, 320 k-points) on 16 vCPUs (AMD EPYC), summing to 3.5 min.", "r²SCAN relaxation, 4 runs (spin-polarised): from 8 s (10 atoms, 7×7×7 k-mesh, 2 steps) to 66 s (20 atoms, 126 k-points, 12 steps) on 16 vCPUs (AMD EPYC), summing to 2.2 min.", "r²SCAN single point with band energies, 2 runs (20 atoms, 320 k-points, spin-polarised): 33 s (bands at 20 k-points) and 61 s (bands at 161 k-points) on 16 vCPUs (AMD EPYC).", "Together these used 2.0 vCPU-hours."]}}